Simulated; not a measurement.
{"formula": "KSiH3", "space_group": "Pnma", "property": "band gap", "method": {"name": "HSE06, without phonons or spin–orbit coupling, but for the values that name the coupling", "program": "dft", "known_error": "In our tests on 150 semiconductors to which it gave 1 to 4 eV, HSE06 missed the measured gap by 0.3 eV on average, and was up to about 1 eV too narrow in ionic ones."}, "values": {"band_gap_eV": 3.24, "gap_type": "direct", "valence_top_at": "Γ", "conduction_bottom_at": "Γ", "least_direct_gap_eV": 3.24, "band_gap_with_spin_orbit_eV": 3.24}, "structure": {"cell": {"a": 8.761, "b": 5.343, "c": 6.832}, "sites": [["K", "4c", 0.188, 0.25, 0.1529], ["Si", "4c", 0.0463, 0.25, 0.6533], ["H", "4c", 0.3745, 0.25, 0.8051], ["H", "8d", 0.0794, 0.0408, 0.8033]], "relaxed_in": "r²SCAN", "starting_structure": "a measured one from the Crystallography Open Database"}, "ground_state": {"method": "r²SCAN", "program": "dft", "energy_above_hull_meV_per_atom": 40, "band_gap_eV": 2.7, "magnetic_order": "none"}, "notes_on_the_results": {"notes": ["Spin–orbit coupling doesn't change the gap in r²SCAN on this structure, and so is taken not to change HSE06's."]}, "run_times": {"this_property": ["HSE06 single point with band energies (20 atoms, 32 k-points, bands at 1 k-point): 14 s on 16 vCPUs (AMD EPYC).", "r²SCAN+SOC single point with band energies (20 atoms, 36 k-points, with a search for the band edges over many further k-points): 8 s on 16 vCPUs (AMD EPYC).", "Together these used 5.9 vCPU-minutes.", "Of these, the runs added for a study of the band edges with spin–orbit coupling (methods run: r²SCAN+SOC) used 2.1 vCPU-minutes.", "A calculation may also rest on runs that weren't added for it."]}}